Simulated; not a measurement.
{"formula": "C4H4N2O10V4Zn", "space_group": "Cmcm", "property": "Bader charges", "method": {"name": "r²SCAN+rVV10, with Bader's analysis of the density", "program": "our DFT code", "known_error": "In our tests on over 100 crystals, our DFT code's and VASP's mean charges of an element differed by 0.01 e in the median, and by about 0.3 e at most, in perchlorates, where our DFT code's match a calculation with all the electrons."}, "notes": ["Sites are numbered by element in the order of the structure's list, and are given only where an element's atoms differ by 0.05 e or more.", "A Bader charge is not an oxidation state: in a salt it's usually smaller, and in an alloy it also counts how the atoms share the space.", "Our own script averages the atoms' charges, and gives any maximum of the density on a bond between two like atoms of a non-metal or metalloid to those atoms.", "The remaining notes are on the crystal's structure and ground state.", "Without a U, the gap in r²SCAN+rVV10 of a compound with moments on an open d shell can be several times too narrow.", "r²SCAN+rVV10 can choose the wrong magnetic order, or give one to a crystal that really has none."], "caution": "The crystal's structure or ground state is in some doubt; see the notes after the results.", "values": {"mean_charges_e": {"Zn": 1.43, "V": 2.22, "C": 0.58, "O": -1.05, "N": -1.32, "H": 0.12}, "charges_of_unlike_sites_e": {"O1": -1.02, "O2": -0.95, "O3": -1.17, "H1": 0.15, "H2": 0.1}, "mean_basin_volumes_Å3": {"Zn": 8.5, "V": 7.6, "C": 9.8, "O": 15.6, "N": 13.0, "H": 5.2}}, "structure": {"cell": {"a": 14.222, "b": 6.898, "c": 11.493}, "sites": [["Zn", "4c", 0, 0.1845, 0.25], ["V", "16h", 0.2111, 0.137, 0.1041], ["C", "8f", 0, 0.2152, 0.6501], ["C", "8f", 0, 0.4157, 0.6509], ["O", "8g", 0.2465, 0.6185, 0.25], ["O", "16h", 0.0996, 0.1847, 0.1192], ["O", "16h", 0.225, 0.1301, 0.5694], ["N", "4c", 0, 0.4859, 0.25], ["N", "4c", 0, 0.8829, 0.25], ["H", "8f", 0, 0.1337, 0.5696], ["H", "8f", 0, 0.5021, 0.5729]], "relaxed_in": "r²SCAN+rVV10", "starting_structure": "a measured one from the Crystallography Open Database"}, "ground_state": {"method": "r²SCAN+rVV10", "program": "our DFT code", "energy_above_hull_meV_per_atom": 130, "magnetic_order": "ferromagnetic", "kind_of_order_is_decided_in_this_method": false}, "notes_on_the_results": {"notes": ["The remaining notes are on the crystal's structure and ground state.", "The magnetic order is undecided, since the lowest states are too close to rank with confidence."]}, "run_times": {"this_property": ["Our DFT code, r²SCAN+rVV10 single point with Bader charges (50 atoms, 80 k-points, spin-polarised): 71 s on 16 vCPUs (AMD EPYC)."]}}